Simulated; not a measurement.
{"formula": "BiOBr", "space_group": "P4/nmm", "property": "the optical frequencies, with the atoms that move in each", "method": {"name": "lattice dynamics at Γ, starting from the crystal as relaxed in optB88-vdW", "program": "VASP 6.6.1", "run_in": "optB88-vdW", "as_run": ["VASP calculated the vibrations at Γ from displacements in optB88-vdW, for the relaxed crystal."], "in_general": "The harmonic frequencies at the zone centre of the primitive cell are calculated in the ground state's own method and magnetic order, for a metal or an insulator. They leave out the longitudinal shift, anharmonicity and the rest of the zone, so they can't show that a crystal is stable. Against 15 or more crystals' measurements, r²SCAN's and HSE06's highest frequency was typically 2 or 3% off, more if soft. Our DFT code gives the force constants, or VASP the forces on displaced atoms, from which our own scripts take them. The scripts impose the crystal's symmetry and the acoustic sum rule, and find the modes."}, "notes": ["VASP calculated the vibrations at Γ from displacements in optB88-vdW, for the relaxed crystal."], "values": {"lowest_optical_vibration_at_Γ_in_cm⁻¹": 60, "highest_vibration_at_Γ_without_the_longitudinal_shift_in_cm⁻¹": 448}, "structure": {"origin_choice": 2, "cell": {"a": 3.957, "c": 8.268}, "sites": [["Bi", "2c", 0.25, 0.25, 0.1528], ["O", "2a", 0.75, 0.25, 0], ["Br", "2c", 0.25, 0.25, 0.657]], "relaxed_in": "optB88-vdW", "starting_structure": "a measured one from the Crystallography Open Database"}, "notes_on_the_results": {"notes": ["Optical vibrations at Γ in cm⁻¹, each with the element that has the largest share of its kinetic energy: 60 (×2, 71% Br), 66 (×2, 100% Bi), 85 (×2, 100% Br), 101 (73% Br), 110 (82% Br), 158 (82% Bi), 264 (×2, 94% O), 367 (100% O), 419 (×2, 100% O), 448 (95% O). In a polar crystal these are the transverse frequencies.", "Each element's frequency in cm⁻¹, if one of its atoms moved in every primitive cell, all in step, with the other atoms held, as a root mean square over sites and directions: Bi 91, O 366 and Br 89. That leaves out the forces between an atom and its own copies, the nearest 4.0 Å away, so an atom that moved alone could be far faster. The root mean square of all the frequencies at Γ, with the three acoustic ones as zero, is 224 cm⁻¹."]}, "run_times": {"this_calculation": ["VASP, optB88-vdW forces in one displaced cell for Γ phonons, 8 runs (6 atoms, 128 k-points): 42 to 79 s each on 16 vCPUs, summing to 8.2 min."]}}